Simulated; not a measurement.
{"formula": "La3BeAlS7", "space_group": "P6_3", "property": "point defect", "of": {"defect": "Zr on La's site"}, "method": {"name": "HSE06 supercell at one k-point, with the atoms held where r²SCAN left them after a search in PBEsol, and corrected for its size", "program": "VASP 6.6.1, with our DFT code for the band gap and the permittivities, and pydefect 0.10.1 for the correction"}, "notes": ["Charges from +1 to −1 were calculated, in a supercell of 48 atoms whose images lie 10.2 Å apart. There, at one mean-value k-point, away from Γ, VASP relaxed eleven defect structures with PBEsol, and then, with r²SCAN, the best at each charge that the defect held. A relaxation stops, often at its first step in the second functional, once it is predicted to gain under 4 meV more in the first or 8 meV in the second, and that gain is counted. One that runs out of steps may have up to 50 meV left. The size correction (after Kumagai and Oba) uses a static permittivity of 16.6 to 19.7 by axis.", "Where Zr has a partly filled d or f shell, its levels are less sure, since its structures and spins come from semilocal functionals, and a hybrid too can misplace such a shell. Much of the conduction-band bottom lies on La, whose 4f levels r²SCAN misplaces, so the defect's levels are less sure than usual.", "Each charge's spin was chosen at a k-point that splits degenerate levels, and in PBEsol unless another came close there, so a higher one may be the true one. Only the nearest neighbours are listed, so longer bonds may be left out.", "The remaining notes are on the crystal's structure and ground state.", "The gap in r²SCAN is typically 20 to 30% too narrow, by our tests."], "caution": "Some of these results are doubtful; see the notes after them.", "values": {"host_band_gap_eV": 3.01, "stable_charges": [1, 0, -1], "transition_levels": [{"charges": "+1/0", "above_valence_band_eV": 2.11, "below_conduction_band_eV": 0.9}, {"charges": "0/-1", "above_valence_band_eV": 2.88, "below_conduction_band_eV": 0.13}]}, "structure": {"cell": {"a": 10.198, "c": 5.989}, "sites": [["La", "6c", 0.1411, 0.3916, 0], ["Be", "2b", "1/3", "2/3", 0.4126], ["Al", "2a", 0, 0, 0.2956], ["S", "2b", "1/3", "2/3", 0.7633], ["S", "6c", 0.0785, 0.2153, 0.5527], ["S", "6c", 0.1125, 0.5925, 0.2845]], "relaxed_in": "r²SCAN", "starting_structure": "a calculated one from the Materials Project"}, "ground_state": {"method": "r²SCAN", "program": "our DFT code", "energy_above_hull_meV_per_atom": 66, "magnetic_order": "none"}, "notes_on_the_results": {"notes": ["VASP then ran HSE06 on three of the defect's structures and on the perfect cell, with the atoms held. Those are the states that were stable in r²SCAN or might become so, with any other spin that lay lowest in PBEsol but that neither of the two could hold, and the hybrid hasn't tested any other charge. The valence-band top is the perfect cell's highest level, moved by r²SCAN's step from its k-point to the true top, and the gap of 3.0 eV is HSE06's by our DFT code.", "As the Fermi level rises through the gap, the defect's charge goes from +1 to 0, then −1. (+1/0) lies 2.11 eV above the valence-band top and 0.90 eV below the conduction-band bottom. (0/−1) lies 2.88 eV above the valence-band top and 0.13 eV below the conduction-band bottom.", "Counting from the valence-band top, the study from r²SCAN's energies, in the same gap, has (+1/0) at 2.14 eV; (0/−1) at 2.77 eV.", "At a charge of +1, it has 7 S at 2.51 to 3.23 Å, where La had 7 S at 2.79 to 3.11 Å. At a charge of 0, with one unpaired electron and 90% of the atoms' spin on one Zr, it has 7 S at 2.65 to 3.05 Å, where La had 7 S at 2.79 to 3.11 Å. At a charge of −1, with two unpaired electrons and 80% of the atoms' spin on one Zr, it has 7 S at 2.69 to 3.13 Å, where La had 7 S at 2.79 to 3.11 Å.", "HSE06 often makes so wide a gap too narrow, by a few tenths of an eV or, in the widest, by over 2 eV, so levels may lie further from one edge or both than is given, and one just inside the true gap may be missed.", "The remaining notes are on the crystal's structure and ground state.", "The crystal lies 66 meV per atom above another structure of this formula, one from the Materials Project in space group P6_3 too but with its atoms arranged differently."], "on_the_method": {"known_error": "Twenty donors' levels were 0.13 eV from measured ones on average, but the eight deeper than 0.1 eV were 0.3 off and the worst 1.2."}}, "run_times": {"this_property": ["Our DFT code, r²SCAN single point (24 atoms, 36 k-points): 31 s on 4 vCPUs (Intel Xeon).", "Our DFT code, HSE06 single point with band energies (24 atoms, 36 k-points, bands at 2 k-points): 1.7 min on 32 vCPUs (AMD EPYC).", "Our DFT code, r²SCAN single point with band energies (24 atoms, 45 k-points, bands at 4 k-points): 39 s on 4 vCPUs (Intel Xeon).", "Our DFT code, r²SCAN DFPT Γ-point phonons, permittivity and Born charges with their ground state (24 atoms, 45 k-points, further k-points of its own for the field's response): 2.8 min on 16 vCPUs (Intel Xeon).", "pydefect, finite-size charge corrections, 13 runs: 1 to 2 s each on 4 vCPUs (AMD EPYC), summing to 23 s.", "Its runs, timed or not, include those on the perfect crystal, and the semilocal search for the defect's structures."]}}